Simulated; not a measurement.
{"formula": "Ba2ZnF6", "space_group": "Cmce", "property": "band gap under pressure", "method": {"name": "r²SCAN, from cells of slightly less and more volume with the shape and atoms relaxed, at 0 K", "program": "dft", "known_error": "In our tests of r²SCAN on nine mostly stiff crystals without moments, the gap's dE/d ln V was on average 1.0 eV from the measured one and its dE/dP 7 meV per GPa, though a soft crystal's error per GPa can be many times that."}, "notes": ["The remaining notes are on the crystal's structure and ground state.", "The gap of a halide in r²SCAN is typically 25 to 35% too narrow, by our tests."], "values": {"gap_slope_with_pressure_meV_per_GPa": 50.5, "gap_slope_with_log_volume_eV": -3.55, "least_direct_gap_slope_with_log_volume_eV": -3.55, "hydrostatic_bulk_modulus_GPa": 70.3}, "structure": {"cell": {"a": 16.207, "b": 5.787, "c": 5.787}, "sites": [["Ba", "8d", 0.3491, 0, 0], ["Zn", "4a", 0, 0, 0], ["F", "8d", 0.1192, 0, 0], ["F", "8e", 0.25, 0.2483, 0.25], ["F", "8f", 0, 0.1968, 0.6968]], "relaxed_in": "r²SCAN", "starting_structure": "a guess, made by putting other elements into another crystal's structure, and relaxing or resizing it with learned potentials"}, "ground_state": {"method": "r²SCAN", "program": "dft", "energy_above_hull_meV_per_atom": 0, "band_gap_eV": 5.77, "magnetic_order": "none"}, "notes_on_the_results": {"notes": ["With 2% less and more volume (steps of 0.02 in ln V), and the shape and atoms relaxed, the pressure changes by +1.48 and −1.34 GPa, which is a bulk modulus of 70.3 GPa. Each 1% of volume changes a by 0.34%, b by 0.33% and c by 0.33%.", "The r²SCAN gap changes by +72 meV when squeezed and by −70 meV when stretched, so dE/d ln V is −3.55 eV and dE/dP is 50.5 meV per GPa.", "The gap stays direct, so the least direct gap has nearly the same slope."]}, "run_times": {"this_property": ["r²SCAN relaxation in a fixed cell, 6 runs (18 atoms, 160 k-points): from 11 s (1 step) to 38 s (3 steps) on 16 vCPUs (AMD EPYC), summing to 1.9 min.", "r²SCAN single point with band energies, 3 runs (18 atoms, 36 k-points, bands at 52 k-points): 8 to 11 s each on 16 vCPUs (AMD EPYC), summing to 28 s.", "Together these used 37 vCPU-minutes."]}}